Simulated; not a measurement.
{"formula": "BaPt2Cd4", "space_group": "P4_2/mnm", "property": "orbital make-up of the electronic states", "method": {"name": "r²SCAN, with Löwdin's projections of the states", "program": "our DFT code", "known_error": "In our tests on 61 crystals, our DFT code and VASP agreed within 0.05 eV on a centre and 1 point on a share nine times in ten, but another choice of orbitals often changes a share by 10 to 60% of itself, and typically moves a centre by 0.1 eV, or by 0.3 for an early metal's d and 0.7 for a metal's p."}, "notes": ["Our DFT code projects the states on free atoms' orbitals, made orthogonal by Löwdin's method, and our own script averages over energy, so counts and shares are approximate.", "A shell's centre is the mean energy of the middle 80% of its filled states, over all its element's atoms, and its marks are the means around their 10% and 90% points. Its count includes its share of the bonds, so a formally empty shell has one too.", "In our tests against measurement (in arXiv:1505.05245 and arXiv:2007.11150), r²SCAN put the d states of Zn and Cd 1.6 to 3.2 eV too high.", "Energies are from the Fermi level, and states are counted down to −12 eV, or −17 for Ba 5p and Cd 4d. A shell may have gaps between its marks, so its centre is a mean and needn't be a level. Weight in a distant band can pull a mark far out, and the centre too.", "Densities of states are of both spins, and are converged to about 5%, except beside narrow peaks and in dips. Those at the Fermi level are averaged over about 0.1 eV, so beside a steep edge they take in its tail.", "The empty d shell of Ba is projected on for the shares, and not for the counts.", "The d shell of Ba is wide enough to take in part of the neighbours' states, so its weight at the Fermi level can be too high.", "These states are calculated without spin–orbit coupling, which would split Ba 5p and Pt 5d."], "caution": "Some of these results are doubtful; see the notes after them.", "values": {"filled_shells": {"Ba 5p": {"electrons_per_atom": 6.0, "centre_eV": -13.62, "lower_mark_eV": -13.7, "upper_mark_eV": -13.3}, "Pt 5d": {"electrons_per_atom": 9.5, "centre_eV": -2.75, "lower_mark_eV": -3.9, "upper_mark_eV": -2.0}, "Cd 4d": {"electrons_per_atom": 10.0, "centre_eV": -9.11, "lower_mark_eV": -9.6, "upper_mark_eV": -8.6}}, "states_at_the_fermi_level_per_eV_per_atom": 0.33, "mean_states_per_eV_per_atom_in_ranges_from_the_fermi_level": {"−1.5 to 0 eV": 0.33, "−0.3 to 0 eV": 0.33, "0 to 0.3 eV": 0.33, "0 to 1.5 eV": 0.37}, "shares_at_the_fermi_level_percent": {"Ba 5d": 18, "Pt 5d": 15, "Cd 4d": 1, "the rest": 66}, "states_at_the_fermi_level_per_eV_per_atom_of_its_element": {"Ba 5d": 0.43, "Pt 5d": 0.17, "Cd 4d": 0.006}}, "structure": {"cell": {"a": 8.449, "c": 4.451}, "sites": [["Ba", "2a", 0, 0, 0], ["Pt", "4f", 0.2789, 0.2789, 0], ["Cd", "8i", 0.1584, 0.5888, 0]], "relaxed_in": "r²SCAN", "starting_structure": "a measured one from the Crystallography Open Database"}, "ground_state": {"method": "r²SCAN", "program": "our DFT code", "energy_above_hull_meV_per_atom": 0, "magnetic_order": "none"}, "notes_on_the_results": {"notes": ["Within 1.5 eV of the Fermi level the density of states, per eV and atom and averaged over about 0.1 eV, is highest (0.48) at the upper end of that range. Within 1.5 eV of the Fermi level it is lowest (0.26) at the lower end of that range.", "The rest of the states lies in shells that aren't named, such as most elements' outer s, or in no orbital, as between the atoms. At the Fermi level it is so large that the named shells are a poor description. Most metals' empty p shells aren't projected on, so their neighbours' counts and shares take in part of that weight."]}, "run_times": {"this_property": ["Our DFT code, r²SCAN single point with density of states, 2 runs (14 atoms, 200 k-points, 960-point k-mesh for the density of states): 37 to 45 s each on 16 vCPUs (AMD EPYC).", "Of these, the runs added for the analysis of the shells (methods run: r²SCAN) used 12 vCPU-minutes.", "Of these, the runs added for the analysis of the Fermi level (methods run: r²SCAN) used 9.9 vCPU-minutes.", "A calculation may also rest on runs that weren't added for it."]}}